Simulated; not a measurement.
{"formula": "CaSnVF6", "space_group": "P-31c", "property": "magnetic ordering temperature, exchange couplings and magnons", "method": {"name": "r²SCAN+U (U = 1 eV on V) fit to collinear orders' energies, with a classical Monte Carlo", "program": "The DFT code and UppASD 6.0.2", "known_error": "On oxides and fluorides with a U it was mostly too low, and came within a quarter of the measured ordering temperature for 7 of 9 in our first test but only 1 of 11 in a second, where it gave 0.1 to 2 times the measured one, and it was far too high for a ferromagnetic iodide."}, "notes": ["These values belong to the calculated collinear order, which may well not be the real one, and another order would have others.", "The couplings are from the energies of collinear orders, with the relaxed crystal held. 10 runs were made, in cells of up to 36 atoms. The k-meshes have 16 to 48 points.", "The Curie–Weiss temperature is much rougher than an ordering temperature, and can have the wrong sign where couplings compete.", "A coupling's neighbours are the number of such pairs that an atom of its first site has, on average.", "With the same couplings, quantum spins S would have mean-field and Curie–Weiss temperatures (S + 1)/S times as large as these classical ones.", "With a U the couplings and magnons may still be too strong. Classical spins order too low, which can hide that in the temperature.", "The values leave out spin–orbit coupling.", "The remaining notes are on the crystal's structure and ground state.", "In our tests on five chlorides and bromides, the gap in r²SCAN with a U was up to 1.5 eV too narrow. We have tested no fluoride, whose gap may be several eV too narrow.", "r²SCAN+U can choose the wrong magnetic order, or give one to a crystal that really has none."], "caution": "The crystal's structure or ground state is in some doubt; see the notes after the results.", "structure": {"cell": {"a": 5.732, "c": 9.823}, "sites": [["Ca", "2c", "1/3", "2/3", 0.25], ["Sn", "2b", 0, 0, 0], ["V", "2d", "2/3", "1/3", 0.25], ["F", "12i", 0.0217, 0.3615, 0.6361]], "relaxed_in": "r²SCAN+U (U = 1 eV on V)", "starting_structure": "a calculated one from the Alexandria database"}, "values": {"curie_temperature_K": 1.2, "mean_field_temperature_K": 1.4, "curie_weiss_temperature_K": 1.4, "model_keeps_the_order": true, "magnon_bandwidth_meV": 0.38, "spin_wave_stiffness_meV_Å2": 2.0, "exchange_stiffness_pJ_per_m": 0.02, "mean_spins_with_what_they_induce_μB": {"V": 3.0}, "chief_couplings": [{"pair": "V–V", "distance_Å": 5.73, "neighbours": 6, "J_meV": 0.02}, {"pair": "V–V", "distance_Å": 5.92, "neighbours": 6, "J_meV": 0.01}, {"pair": "V–V", "distance_Å": 8.24, "neighbours": 6, "J_meV": 0.03}]}, "ground_state": {"method": "r²SCAN+U", "program": "dft", "energy_above_hull_meV_per_atom": 126, "magnetic_order": "ferromagnetic", "kind_of_order_is_decided_in_this_method": false}, "notes_on_the_results": {"notes": ["They are fitted to E = −Σ J e·e over pairs of unit vectors, so a positive J favours parallel spins. There are 3 couplings, out to 8.2 Å, which take in those of longer bonds. The fit misses the energies by 0.00 meV per spin, where those energies span 0.28 meV per spin.", "All of one atom's couplings add up to: V +0.36 meV.", "In the model this order is stable against every small turn, so no spiral, canting or other order lies lower.", "The magnons are from linear spin-wave theory without anisotropy. Their stiffness is the geometric mean of three principal values that run from 1.7 to 2.1 meV Å².", "The remaining notes are on the crystal's structure and ground state.", "The magnetic order is undecided, since the lowest states are too close to rank with confidence.", "The gap depends on the order: in r²SCAN+U and on the same k-points, another state, with opposed spins and no net moment, has a gap that is 0.08 eV wider."]}, "run_times": {"this_property": ["r²SCAN+U single point, 2 runs (18 atoms, 48 k-points, spin-polarised): 15 to 24 s each on 4 vCPUs (AMD EPYC).", "r²SCAN+U single point, 8 runs (36 atoms, spin-polarised): from 10 s to 34 s (both of those: 16 k-points) on 16 vCPUs, summing to 2.0 min.", "UppASD, classical Heisenberg Monte Carlo temperature scan with the model's ground state and spin waves (2 spins and 18 couplings per cell, supercells of some thousands of spins): 24 s on 16 vCPUs (AMD EPYC).", "Together these used 40 vCPU-minutes."]}}